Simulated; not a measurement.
{"formula": "Ta4CrMn3", "space_group": "P4/mmm", "property": "Bader charges", "method": {"name": "r²SCAN, with Bader's analysis of the density", "program": "our DFT code", "known_error": "In our tests on over 100 crystals, our DFT code's and VASP's mean charges of an element differed by 0.01 e in the median, and by about 0.3 e at most, in perchlorates, where our DFT code's match a calculation with all the electrons."}, "notes": ["Sites are numbered by element in the order of the structure's list, and are given only where an element's atoms differ by 0.05 e or more.", "A Bader charge is not an oxidation state: in a salt it's usually smaller, and in an alloy it also counts how the atoms share the space.", "Our own script averages the atoms' charges, and gives any maximum of the density on a bond between two like atoms of a non-metal or metalloid to those atoms.", "Electrons between the atoms, as in an electride, count as an atom's unless the density has a maximum there.", "The values leave out spin–orbit coupling.", "The remaining notes are on the crystal's structure and ground state.", "r²SCAN puts the magnetic metals Cr, Fe and Co too low in energy beside many of their compounds, so one that has been made can seem unstable, most of all where that element is among its competing phases.", "r²SCAN can give a metal moments that are too large, or that the real one lacks, and can choose the wrong order."], "values": {"mean_charges_e": {"Ta": 0.63, "Cr": -0.29, "Mn": -0.74}, "charges_of_unlike_sites_e": {"Ta1": 0.53, "Ta2": 0.73}, "mean_basin_volumes_Å3": {"Ta": 14.9, "Cr": 13.1, "Mn": 13.8}}, "structure": {"cell": {"a": 3.054, "c": 12.26}, "sites": [["Ta", "2g", 0, 0, 0.1277], ["Ta", "2g", 0, 0, 0.376], ["Cr", "1c", 0.5, 0.5, 0], ["Mn", "1d", 0.5, 0.5, 0.5], ["Mn", "2h", 0.5, 0.5, 0.2525]], "relaxed_in": "r²SCAN", "starting_structure": "a calculated one from the Alexandria database"}, "ground_state": {"method": "r²SCAN", "program": "our DFT code", "energy_above_hull_meV_per_atom": 20, "magnetic_order": "ferromagnetic"}, "run_times": {"this_property": ["Our DFT code, r²SCAN single point with Bader charges (8 atoms, 1,024 k-points, spin-polarised): 2.2 min on 4 vCPUs (AMD EPYC)."]}}